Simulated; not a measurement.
{"formula": "CdGa4As4Se", "space_group": "R3m", "property": "point defect", "of": {"defect": "O on As's site", "site": ["As", "3a", 0, 0, 0.0513]}, "method": {"name": "HSE06 supercell at one k-point, with the atoms held where r²SCAN left them after a search in PBEsol, and corrected for its size", "program": "VASP 6.6.1, with our DFT code for the band gap and the permittivities, and pydefect 0.10.1 for the correction"}, "notes": ["Only the nearest neighbours are listed, so longer bonds may be left out."], "caution": "Some of these results are doubtful; see the notes after them.", "values": {"host_band_gap_eV": 1.11}, "structure": {"cell": {"a": 4.042, "c": 50.452}, "sites": [["Cd", "3a", 0, 0, 0], ["Ga", "3a", 0, 0, 0.1964], ["Ga", "3a", 0, 0, 0.4004], ["Ga", "3a", 0, 0, 0.5941], ["Ga", "3a", 0, 0, 0.7984], ["As", "3a", 0, 0, 0.0513], ["As", "3a", 0, 0, 0.2453], ["As", "3a", 0, 0, 0.4493], ["As", "3a", 0, 0, 0.8473], ["Se", "3a", 0, 0, 0.6422]], "relaxed_in": "r²SCAN", "starting_structure": "a calculated one from the Materials Project"}, "ground_state": {"method": "r²SCAN", "program": "our DFT code", "energy_above_hull_meV_per_atom": 24, "magnetic_order": "none"}, "notes_on_the_results": {"notes": ["Charges from +1 to −1 were calculated, in a supercell of 70 atoms whose images lie 10.7 Å apart. There, at one mean-value k-point, away from Γ, VASP relaxed 15 defect structures with PBEsol, and then, with r²SCAN, the best at each charge that the defect held. A relaxation stops, often at its first step in the second functional, once it is predicted to gain under 4 meV more in the first or 8 meV in the second, and that gain is counted. One that runs out of steps may have up to 50 meV left. The size correction (after Kumagai and Oba) uses a static permittivity of 13.3 to 13.4 by axis. Of three sites it is on the one that is lowest at a charge of +1, by 0.05 and 0.18 eV in PBEsol. Its other charges were started only there, and on another site its levels may differ. Of the four sites that As has, only three were calculated.", "VASP then ran HSE06 on three of the defect's structures and on the perfect cell, with the atoms held. Those are the states that were stable in r²SCAN or might become so, and the hybrid hasn't tested any other charge. The valence-band top is the perfect cell's highest level, moved by r²SCAN's step from its k-point to the true top, and the gap of 1.1 eV is HSE06's by our DFT code.", "As the Fermi level rises through the gap, the defect's charge seems to go from +1 to −1. (+1/−1) isn't settled: at a charge of 0, the search for a trapped electron found only one that has at most a quarter of its orbital on any one atom, and whose depth this method can't give. Whatever that state's energy, the charges +1 and −1 cross 0.96 eV above the valence-band top and 0.15 eV below the conduction-band bottom, so the donor level is at least that deep. The charge of −1 may not be stable at all, since the state at a charge of 0 may lie lower.", "Counting from the valence-band top, the study from r²SCAN's energies, in the same gap, has (+1/−1) at 0.80 eV.", "At a charge of +1, it has 2 Ga at 1.98 Å and 1 Cd at 2.27 Å, where As had 3 Ga at 2.47 Å and 1 Cd at 2.59 Å (of which 1 Ga is now 3.38 Å away), and lies 0.5 Å off the site. At a charge of −1, it has 2 Ga at 1.90 Å and 1 Cd at 2.33 Å, where As had 3 Ga at 2.47 Å and 1 Cd at 2.59 Å (of which 1 Ga is now 3.28 Å away), and lies 0.9 Å off the site, and one Cd atom has moved 1.2 Å towards the defect's site.", "These further numbers aren't settled. By HSE06's own states, at +1, 0 and −1, (+1/0) lies 0.14 eV inside the conduction band.", "The remaining notes are on the crystal's structure and ground state.", "At its size, the gap in r²SCAN is typically 20 to 40% too narrow, by our tests, and can be under half the real one."], "on_the_method": {"known_error": "Twenty donors' levels were 0.13 eV from measured ones on average, but the eight deeper than 0.1 eV were 0.3 off and the worst 1.2."}}, "run_times": {"this_property": ["Our DFT code, r²SCAN single point (10 atoms, 49 k-points): 10 s on 4 vCPUs (AMD EPYC).", "Our DFT code, HSE06 single point with band energies (10 atoms, 100 k-points, bands at 1 k-point): 60 min on 16 vCPUs (AMD EPYC).", "Our DFT code, r²SCAN single point with band energies (10 atoms, 100 k-points, bands at 4 k-points): 12 s on 4 vCPUs (AMD EPYC).", "Our DFT code, r²SCAN DFPT Γ-point phonons, permittivity and Born charges with their ground state (10 atoms, 196 k-points, further k-points of its own for the field's response): 2.5 min on 16 vCPUs (AMD EPYC).", "pydefect, finite-size charge corrections, 22 runs: 2 to 4 s each on 4 vCPUs (AMD EPYC), summing to 54 s.", "Its runs, timed or not, include those on the perfect crystal, and the semilocal search for the defect's structures."]}}